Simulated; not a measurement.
{"formula": "Rb2PbCr2O8", "space_group": "R-3m", "property": "phonon spectrum", "method": {"name": "harmonic phonons by finite displacements in r²SCAN", "program": "Our DFT code for the forces and phonopy 4.13 for the interpolation, with our own scripts for the force constants and sums", "known_error": "In our tests of r²SCAN, 11 of 136 crystals with a measured structure had an imaginary mode, and in 7 crystals whose lowest mode was at 20i to 73i cm⁻¹, VASP's lay within 9 cm⁻¹ of it."}, "notes": ["The force constants are from frozen waves at 4 distinct wavevectors, on a superlattice that is at least 11 Å across.", "The LO–TO splitting is from Born charges and ε∞ found by perturbation theory in our DFT code with r²SCAN.", "The optical frequencies at Γ are without the shift of the longitudinal modes.", "The zone's boundary is listed only where a wave doubles the cell.", "The dispersion's lines are in the reciprocal axes of the conventional cell, and run from Γ up to the wave that doubles the primitive cell. A point with * is interpolated, which is least sure for the lowest branches, and can make a real mode imaginary. At ζ = 0 the longitudinal modes have their shift for that direction. A mode with * that lies below the lowest calculated one may be the interpolation's own error.", "A negative frequency is an imaginary one.", "Wavevectors q are in the reciprocal axes of the conventional cell.", "The vibrations are calculated without spin–orbit coupling, which can shift them with such heavy atoms.", "The remaining notes are on the crystal's structure and ground state.", "In a chromate or an alkali metal's vanadate, the gap in r²SCAN can be too wide, as four were by 15 to 23% in our tests.", "With spin–orbit coupling a gap in r²SCAN is usually too narrow, so it needn't be nearer the real one than the gap without."], "caution": "Some of these results are doubtful; see the notes after them.", "structure": {"cell": {"a": 5.766, "c": 21.778}, "sites": [["Rb", "6c", 0, 0, 0.1979], ["Pb", "3a", 0, 0, 0], ["Cr", "6c", 0, 0, 0.3969], ["O", "6c", 0, 0, 0.3228], ["O", "18h", 0.1566, 0.8434, 0.5786]], "relaxed_in": "r²SCAN", "starting_structure": "a calculated one from the Materials Cloud three-dimensional crystals database, as copied in the data set Massive Atomic Diversity"}, "values": {"has_imaginary_modes": true, "most_imaginary_frequency_cm-1": -56, "most_imaginary_at": "q = (1/2, 0, 1/2)", "highest_frequency_cm-1": 1002, "optical_frequencies_at_gamma_cm-1": [-40, -40, 72, 72, 77, 88, 88, 96, 96, 101, 105, 105, 126, 126, 127, 128, 134, 153, 353, 353, 354, 354, 387, 387, 390, 407, 407, 418, 870, 870, 880, 880, 886, 900, 974, 975], "highest_longitudinal_frequency_at_gamma_cm-1": 1002, "frequencies_at_zone_boundary_cm-1": {"q = (1/2, 0, 1/2)": [-56, -54, 38, 54, 56, 62, 65, 71, 79, 88, 89, 101, 102, 108, 120, 130, 135, 137, 158, 170, 177, 340, 345, 353, 371, 382, 394, 399, 401, 404, 409, 868, 882, 885, 888, 899, 949, 973, 979], "q = (0, 1/2, 1)": [-52, -49, 39, 58, 58, 61, 70, 71, 80, 85, 88, 89, 108, 113, 119, 127, 129, 138, 160, 168, 179, 342, 350, 350, 368, 383, 385, 396, 401, 401, 414, 871, 878, 887, 889, 912, 935, 975, 981], "q = (0, 0, 3/2)": [-48, -48, 40, 40, 51, 51, 60, 84, 84, 92, 102, 102, 104, 104, 123, 126, 128, 128, 129, 153, 154, 351, 351, 357, 357, 388, 388, 404, 407, 407, 416, 866, 866, 884, 884, 892, 901, 975, 1002]}, "dispersion_cm-1": {"(ζ, 0, 0)": {"ζ = 0": [-40, -39, 0, 0, 0, 72, 73, 77, 87, 87, 96, 96, 101, 105, 126, 126, 127, 128, 134, 153, 180, 353, 354, 354, 355, 387, 388, 390, 407, 407, 418, 870, 880, 880, 886, 900, 957, 974, 975], "ζ = 1/2*": [-55, -53, 38, 55, 57, 62, 65, 71, 81, 86, 91, 95, 107, 108, 118, 129, 132, 139, 158, 170, 177, 340, 346, 352, 370, 382, 392, 399, 401, 404, 410, 868, 881, 886, 889, 901, 947, 972, 980], "ζ = 3/4*": [-51, -17, 32, 33, 40, 63, 64, 75, 78, 87, 96, 101, 103, 109, 122, 129, 132, 143, 150, 150, 172, 347, 349, 355, 358, 385, 393, 401, 404, 404, 409, 867, 882, 883, 895, 897, 923, 973, 991], "ζ = 3/2": [-52, -49, 39, 58, 58, 61, 70, 71, 80, 85, 88, 89, 108, 113, 119, 127, 129, 138, 160, 168, 179, 342, 350, 350, 368, 383, 385, 396, 401, 401, 414, 871, 878, 887, 889, 912, 935, 975, 981]}, "(ζ, ζ, 0)": {"ζ = 0": [-40, -39, 0, 0, 0, 72, 73, 77, 87, 87, 96, 96, 101, 105, 126, 126, 127, 128, 134, 153, 180, 353, 354, 354, 355, 387, 388, 390, 407, 407, 418, 870, 880, 880, 886, 900, 957, 974, 975], "ζ = 7/24*": [-57, -29, 10, 58, 65, 69, 71, 73, 79, 82, 94, 98, 106, 111, 123, 129, 136, 140, 159, 160, 169, 342, 351, 352, 368, 385, 392, 393, 400, 405, 408, 869, 873, 894, 896, 898, 945, 973, 976], "ζ = 1/3*": [-57, -22, -17, 60, 67, 70, 70, 73, 81, 81, 93, 98, 106, 111, 127, 127, 134, 138, 160, 163, 164, 342, 352, 353, 367, 386, 390, 393, 398, 406, 409, 870, 872, 894, 895, 902, 942, 973, 977], "ζ = 1/2": [-52, -49, 39, 58, 58, 61, 70, 71, 80, 85, 88, 89, 108, 113, 119, 127, 129, 138, 160, 168, 179, 342, 350, 350, 368, 383, 385, 396, 401, 401, 414, 871, 878, 887, 889, 912, 935, 975, 981]}, "(0, 0, ζ)": {"ζ = 0": [-40, -40, 0, 0, 0, 72, 72, 87, 87, 90, 96, 96, 101, 105, 105, 126, 126, 127, 128, 153, 181, 353, 353, 354, 354, 387, 387, 399, 407, 407, 418, 870, 870, 880, 880, 892, 900, 974, 1002], "ζ = 3/4*": [-44, -44, 22, 22, 43, 64, 64, 86, 86, 87, 99, 99, 105, 105, 114, 126, 127, 127, 128, 150, 172, 352, 352, 356, 356, 387, 387, 401, 407, 407, 417, 868, 868, 882, 882, 892, 900, 975, 1002], "ζ = 3/2": [-48, -48, 40, 40, 51, 51, 60, 84, 84, 92, 102, 102, 104, 104, 123, 126, 128, 128, 129, 153, 154, 351, 351, 357, 357, 388, 388, 404, 407, 407, 416, 866, 866, 884, 884, 892, 901, 975, 1002]}}, "density_of_states": {"bin_width_cm-1": 100, "percent_of_modes": [25, 24, 0, 18, 7, 0, 0, 0, 11, 9, 0], "percent_imaginary": 5.2}, "mean_frequency_cm-1": null, "zero_point_energy_meV_per_atom": null, "vibrational_entropy_J_per_K_mol_atoms": null, "isochoric_heat_capacity_J_per_K_mol_atoms": null}, "ground_state": {"method": "r²SCAN", "program": "our DFT code", "energy_above_hull_meV_per_atom": 0, "magnetic_order": "none"}, "notes_on_the_results": {"notes": ["There are imaginary modes at 4 of the 4 wavevectors that were calculated. The lowest calculated mode is 56i cm⁻¹ at q = (1/2, 0, 1/2). It has 63% of its kinetic energy on Pb and 36% on O. O moves furthest. So the crystal would distort at 0 K, unless zero-point motion prevents it. Heat can make such a structure stable, which harmonic phonons can't show.", "The sums over the modes don't count as values, since they need every mode to be real. With every imaginary mode, which is 5.2% of all, taken as a real one of the same size, the sums over the zone give a mean frequency of 336 cm⁻¹, a zero-point energy of 62.5 meV per atom, and at 298 K an entropy of 29.4 and a heat capacity of 19.3 J/(K·mol of atoms). The lowest gap in the spectrum runs from 181 to 340 cm⁻¹."]}, "run_times": {"this_property": ["Our DFT code, r²SCAN single point (13 atoms, 128 k-points): 12 s on 4 vCPUs (AMD EPYC).", "Our DFT code, r²SCAN single point, 44 runs: from 9 s (13 atoms, 128 k-points) to 25 s (26 atoms, 64 k-points) on 16 vCPUs (AMD EPYC), summing to 12 min.", "Our DFT code, r²SCAN DFPT permittivity and Born charges with their ground state (13 atoms, 108 k-points, further k-points of its own for the field's response): 11 s on 16 vCPUs (AMD EPYC).", "phonopy, phonon spectrum and thermal properties from given force constants (13 atoms): 4 s on 4 vCPUs (AMD EPYC).", "phonopy, phonon density of states from given force constants (13 atoms): 3 s on 4 vCPUs (AMD EPYC).", "phonopy, phonon dispersion from given force constants (13 atoms): 2 s on 4 vCPUs (AMD EPYC).", "Together these used 3.4 vCPU-hours."]}}